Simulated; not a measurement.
{"formula": "Ti2AlN", "space_group": "P6_3/mmc", "property": "sound speeds, the Debye temperature, and rough estimates of the thermal conductivity", "method": {"name": "Christoffel's equation for sound, starting from the crystal as relaxed in rVV10", "program": "VASP 6.6.1", "run_in": "rVV10", "by_quantity": ["Debye temperature, longitudinal speed of sound, transverse speed of sound: rVV10, from the elastic constants"], "in_general": "The elastic constants, from strained cells in the ground state's own method, give the speeds and the Debye temperature. Cahill's model gives the conductivity of a glass, and Slack's formula a rough one for the crystal, with no scattering calculated and the anharmonicity guessed from Poisson's ratio. In our test on 51 measured crystals, with r²SCAN's elastic constants, Slack's was typically off by a factor of 2.6, either way. The ground state's own program gives the stresses. Our own scripts fit the elastic constants to them, and apply the published formulas."}, "structure": {"cell": {"a": 3.002, "c": 13.663}, "sites": [["Ti", "4f", "1/3", "2/3", 0.5863], ["Al", "2c", "1/3", "2/3", 0.25], ["N", "2a", 0, 0, 0]], "relaxed_in": "rVV10", "starting_structure": "a calculated one from the Materials Project"}, "values": {"longitudinal_sound_speed_of_a_polycrystal_in_km/s": 8.58, "shear_sound_speed_of_a_polycrystal_in_km/s": 5.27, "Debye_mean_of_the_sound_speeds_in_km/s": 5.81, "highest_sound_speed_in_any_direction_in_km/s": 8.71, "lowest_sound_speed_in_any_direction_in_km/s": 4.94, "acoustic_impedance_of_a_polycrystal_in_MRayl": 36.5, "Debye_temperature_from_the_elastic_constants_in_K": 729, "least_lattice_thermal_conductivity_at_300_K_by_Cahill's_model_in_W/(m_K)": 1.4, "lattice_thermal_conductivity_at_300_K_by_Slack's_formula_in_W/(m_K)": null}, "notes_on_the_results": {"notes": ["Sound, from the elastic constants by VASP's rVV10: in a polycrystal 8.58 km/s lengthwise and 5.27 in shear, from a bulk modulus of 156 GPa, a shear modulus of 118 GPa and a density of 4.26 g/cm³. Its acoustic impedance is 36.5 MRayl.", "The three waves' speeds in km/s are 8.50, 5.47 and 5.30 along a; 8.25, 5.47 and 5.47 along c. Over all directions they range from 4.94 to 8.71.", "Debye temperature: 729 K, from a mean speed of 5.81 km/s, which is over the single crystal's directions and weights the slowest waves most.", "Cahill's model gives 1.40 W/(m K) at 300 K for the conductivity that its lattice would have as a glass, which is roughly the least that it could have.", "In rVV10 it is a metal, whose electrons carry and scatter heat, so Slack's estimate is left out."]}, "run_times": {"this_calculation": ["The learned potential PET-OMat, finite-difference Hessian to precondition DFT's relaxation, 4 runs (8 atoms): 10 to 12 s each on 4 vCPUs (AMD EPYC), summing to 43 s.", "VASP, rVV10 relaxation in a fixed cell for the elastic constants, 4 runs (8 atoms, 2,420 k-points, 3 steps): 4.2 to 26 min each on 16 vCPUs (AMD EPYC), summing to 52 min.", "Together these used 14 vCPU-hours."]}}